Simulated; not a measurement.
{"formula": "CaCuScTe3", "space_group": "C2/m", "property": "relaxed structure and formation energy", "method": {"name": "r²SCAN+rVV10", "program": "dft"}, "notes": ["A learned potential took the relaxation's first steps, and DFT finished it. No distortion of lower symmetry was looked for, except any that an order of spins or orbitals brings, so the crystal may be unstable against one.", "The values with spin–orbit coupling rest on a further run, with no atom moved. All the others leave it out.", "The hull is built from a list of measured and predicted phases of these elements, in the same method. Most of those were relaxed by a learned potential and then loosely by DFT, which in a few left the potential's cell as it was.", "In our tests the cohesive energies of 22 transition metals missed by 0.4 eV per atom on average, and a compound carries its elements' errors in proportion.", "A label such as Te1 counts that element's sites, in the structure's order.", "The formation energy is relative to fcc Ca, fcc Cu, hcp Sc (ferromagnetic in r²SCAN+rVV10, unlike the real metal; the moments lower that metal by about 40 meV per Sc atom) and trigonal Te.", "Our list of phases has no other structure of this formula, so none was compared.", "Its two gaps alone don't show whether spin–orbit coupling has inverted the bands.", "r²SCAN+rVV10 puts Cu's and Ag's filled d levels too high, so such a compound's gap is typically 0.6 to 1.1 eV too narrow, and can close.", "With spin–orbit coupling a gap in r²SCAN+rVV10 is usually too narrow, unless the bands are inverted, so it needn't be nearer the real one than the gap without."], "caution": "Some of these results are doubtful; see the notes after them.", "values": {"formation_energy_eV_per_atom": -1.176, "energy_above_hull_meV_per_atom": 83, "cohesive_energy_eV_per_atom": 4.19, "band_gap_eV": 0.33, "gap_is_direct": false, "least_direct_gap_eV": 0.46, "density_g_per_cm3": 5.49, "volume_Å3_per_atom": 26.79, "magnetic_order": "none", "formation_energy_with_spin_orbit_eV_per_atom": -1.168, "band_gap_with_spin_orbit_eV": 0.21, "least_direct_gap_with_spin_orbit_eV": 0.42, "dimensions_of_bonding": 3, "is_polar": false, "nearest_neighbours_Å": {"Cu–Te": 2.58, "Sc–Te": 2.9, "Ca–Te": 3.1}, "neighbours": {"Ca": "7 Te (6 at 3.10 to 3.19 and 1 at 3.69 Å) and 2 Cu at 3.69 Å", "Cu": "4 Te (1 at 2.58, 2 at 2.72 and 1 at 2.73 Å) and 2 Sc at 3.36 Å [CuTe₄ tetrahedron, angles 97 to 117°]", "Sc": "6 Te (4 at 2.90, 1 at 3.00 and 1 at 3.01 Å) and 2 Cu at 3.36 Å [ScTe₆ octahedron, angles 82 to 98°]", "Te1": "4 Cu at 2.72 Å and 2 Sc at 3.00 Å", "Te2": "2 Cu at 2.73 Å (180° apart) and 4 Ca at 3.10 Å", "Te3": "1 Cu at 2.58 Å, 2 Sc at 2.90 Å and 3 Ca (2 at 3.19 and 1 at 3.69 Å)", "Te4": "3 Sc (2 at 2.90 and 1 at 3.01 Å) and 2 Ca at 3.15 Å"}, "shortest_distances_of_other_pairs_Å": {"Cu–Cu": 3.49}, "lowest_mixture_of_other_formulas": [{"formula": "Sc2Te3", "space_group": "Fddd", "share_of_atoms": 0.417, "formation_energy_eV_per_atom": -1.442, "structure_is_from": "the Materials Project"}, {"formula": "CaTe", "space_group": "Fm-3m", "share_of_atoms": 0.333, "formation_energy_eV_per_atom": -1.927, "structure_is_from": "the Materials Project"}, {"formula": "Cu7Te4", "space_group": "P-3m1", "share_of_atoms": 0.229, "formation_energy_eV_per_atom": -0.071, "structure_is_from": "OQMD"}, {"formula": "Cu", "share_of_atoms": 0.021}], "energy_above_that_mixture_meV_per_atom": 83}, "structure": {"cell": {"a": 19.091, "b": 4.157, "c": 8.289, "beta": 102.18}, "sites": [["Ca", "4i", 0.1229, 0, 0.567], ["Cu", "4i", 0.4561, 0, 0.7925], ["Sc", "4i", 0.1606, 0, 0.0828], ["Te", "2a", 0, 0, 0], ["Te", "2d", 0, 0.5, 0.5], ["Te", "4i", 0.3204, 0, 0.6681], ["Te", "4i", 0.3216, 0, 0.1488]], "relaxed_in": "r²SCAN+rVV10", "before_relaxation": {"source": "a calculated one from the Open Quantum Materials Database", "space_group": "C2/m", "cell": {"a": 19.172, "b": 4.175, "c": 8.353, "beta": 102.05}, "sites": [["Ca", "4i", 0.1233, 0, 0.5683], ["Cu", "4i", 0.4548, 0, 0.7914], ["Sc", "4i", 0.1601, 0, 0.0835], ["Te", "2a", 0, 0, 0], ["Te", "2d", 0, 0.5, 0.5], ["Te", "4i", 0.3186, 0, 0.6662], ["Te", "4i", 0.3213, 0, 0.1472]]}}, "notes_on_the_results": {"notes": ["With a gap as narrow as this crystal's, r²SCAN+rVV10 can put the wrong valley lowest, as it does in Ge.", "Through its 7 Te, Ca shares faces with 2 Ca, edges with 3 Ca, 2 Cu and 4 Sc, and corners with 2 Ca, 3 Cu and 4 Sc. Through its 4 Te, Cu shares edges with 2 Ca, 1 Cu and 2 Sc, and corners with 3 Ca, 5 Cu (Cu–Te–Cu 100 to 180°) and 2 Sc. Through its 6 Te, Sc shares edges with 4 Ca, 2 Cu and 4 Sc, and corners with 4 Ca, 2 Cu and 1 Sc (Sc–Te–Sc 180°).", "No moments survive from a start with parallel spins.", "The band gap is indirect, from Γ to the zone-boundary point k = (1, 0, 0). The least direct gap lies at the zone-boundary point k = (1, 0, 0). Here k is in the reciprocal axes of the conventional cell."], "on_the_method": {"known_error": "On compounds with a large volume per atom in our tests, it missed measured formation enthalpies by 0.06 eV per atom and volumes by 1.7% on average. Its competing phases and elements may have used any of our builds. Put on one zero, their energies agreed within 0.13 meV per atom in nine of ten, but about one magnetic run in fifty ended in another state."}}, "run_times": {"relaxation_and_ground_state": ["The learned potential PET-MAD, first guess at the structure, which DFT may not use (12 atoms): 12 s on 4 vCPUs (AMD EPYC).", "r²SCAN+rVV10 single point, 4 runs (12 atoms, 36 k-points): from 7 s to 19 s (spin-polarised, light settings) on 4 vCPUs, summing to 51 s.", "r²SCAN+rVV10 single point, 2 runs (12 atoms): 8 s (135 k-points) and 13 s (160 k-points) on 16 vCPUs (Intel Xeon).", "r²SCAN+rVV10 relaxation (12 atoms, 60 k-points, 6 steps): 12 s on 16 vCPUs (Intel Xeon).", "r²SCAN+rVV10 single point with band energies, 2 runs (12 atoms, 80 k-points): 13 s (bands at 23 k-points) and 38 s (bands at 147 k-points) on 16 vCPUs (Intel Xeon).", "r²SCAN+rVV10+SOC single point with band energies, 2 runs (12 atoms, 36 k-points): 13 s (bands at 12 k-points) and 21 s (with a search for the band edges over many further k-points) on 16 vCPUs (Intel Xeon).", "Together these used 36 vCPU-minutes."]}}